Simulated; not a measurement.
{"material": "amorphous Al₅₄B₂₆Si₂₀ oxynitride with 5% N", "family": "silicate glasses and oxynitrides", "design": {"base": "Al", "second": "Si", "second_percent": 20, "third": "B", "third_percent": 26, "fourth": null, "fourth_percent": 0, "nitrogen": 5}, "nominal_atomic_percent": {"Al": 21.09, "B": 10.15, "N": 3.05, "O": 57.9, "Si": 7.81}, "method": "The learned potential PET-MAD-S 1.6 cooled 6 melts of about 100 atoms (starting temperature 3200 to 4200 K) at 87 to 120 K/ps, with its pressure corrected to DFT's, to 45% of their starting temperature, and then to 300 K in a few ps. r²SCAN+rVV10 then relaxed each glass's atoms and volume at 0 K. Springs kept the hot anions from pairing. So fast a quench leaves more disorder than a real glass has, and the composition may really crystallise or unmix. VASP then calculated the cells in r²SCAN+rVV10 at one k-point, without spin. A cell counts as relaxed if no force is over 0.15 eV/Å. A learned potential proposes how the ions follow a strain or a field, and directions in which it slides are pinned. That can leave one cell's modulus a fifth too high. The moduli are Voigt's averages, an upper bound. Neighbours are counted within 1.32 times the cation's usual distance to its three nearest anions, and their means are over the cations. The mean bond length averages each kind of bond's median. The formation energy is from the elements' crystals and molecules, whose runs had their own cutoff and k-meshes, with no correction. The electrons' responses are plain r²SCAN's. The spectrum is of independent electrons on a finer mesh, with the empty bands raised by HSE06's shift. Tauc's line is fitted where α is 30,000 to 200,000 per cm, and no gap is given where it ends well below the cells' lowest transitions. The index is at 633 nm, from ε∞ in a finite field, with that spectrum's dispersion.", "check_against_measurements": {"summary": "Against measurements on dense films and bulk glasses of oxides and oxynitrides, this method's mean error, and its root-mean-square error in a change, were: density 1% low and 5% (45 cases); Young's modulus 18% low and 21% (29 cases); index 1% high and 3% (34 cases); dielectric constant κ 3% low and 37% (76 cases); Tauc gap 13% low and 23% (31 cases, and 1 with no value). Over amorphous materials of all sorts, they were 1% high and 2% for 50 bond lengths, and 1% high and 13% for 53 coordination numbers. No formation energy or thermal conductivity was compared.", "properties": {"density": {"bar": "met", "least_change_taken_as_resolved": "12%"}, "Young's modulus": {"bar": "missed, with an error in a change of 21% (23% among films), against a bar of 11% and 64% for predicting no change", "least_change_taken_as_resolved": "26%"}, "refractive index": {"bar": "missed, with an error in a change of 4.1% among films, against a bar of 3.5% and 19% for predicting no change", "least_change_taken_as_resolved": "7%"}, "dielectric constant κ": {"bar": "missed, with an error in a change of 37% (45% among films), against a bar of 15% and 90% for predicting no change", "least_change_taken_as_resolved": "57%"}, "Tauc gap": {"bar": "missed, with an error in a change of 23%, against a bar of 9% and 39% for predicting no change", "least_change_taken_as_resolved": "26%"}, "mean bond length": {"bar": "missed, with an error in a change of 2.7% among films, against a bar of 2% and 22% for predicting no change", "least_change_taken_as_resolved": "4%"}, "mean coordination number": {"bar": "missed, with an error in a change of 13% (15% among films), against a bar of 10% and 69% for predicting no change", "least_change_taken_as_resolved": "17%"}}}, "density_g_per_cm3": {"mean": 2.65, "standard_error": 0.01, "cells": 6}, "youngs_modulus_gpa": {"mean": 97.911, "standard_error": 5.869, "cells": 6}, "refractive_index": {"mean": 1.603, "standard_error": 0.003, "cells": 4}, "static_dielectric_constant": {"mean": 6.128, "standard_error": 0.174, "cells": 4}, "tauc_gap_ev": {"mean": 6.38, "standard_error": 0.141, "cells": 4}, "mean_coordination": {"mean": 3.996, "standard_error": 0.017, "cells": 6}, "mean_bond_length_angstrom": {"mean": 1.687, "standard_error": 0.004, "cells": 6}, "formation_energy_ev_per_atom": {"mean": -2.857, "standard_error": 0.005, "cells": 6}, "reuss_lower_bound_on_youngs_modulus_gpa": 86.309, "neighbours": {"Al": {"N": {"number": 0.23, "median_distance_angstrom": 1.866}, "O": {"number": 4.214, "median_distance_angstrom": 1.801}}, "B": {"N": {"number": 0.233, "median_distance_angstrom": 1.418}, "O": {"number": 2.783, "median_distance_angstrom": 1.381}}, "N": {"Al": {"number": 1.611, "median_distance_angstrom": 1.866}, "B": {"number": 0.778, "median_distance_angstrom": 1.418}, "Si": {"number": 0.833, "median_distance_angstrom": 1.692}}, "O": {"Al": {"number": 1.535, "median_distance_angstrom": 1.801}, "B": {"number": 0.483, "median_distance_angstrom": 1.381}, "Si": {"number": 0.506, "median_distance_angstrom": 1.627}}, "Si": {"N": {"number": 0.319, "median_distance_angstrom": 1.692}, "O": {"number": 3.723, "median_distance_angstrom": 1.627}}}, "spectrum": {"note": "Near and below the gap it includes the defect states that so fast a quench leaves.", "photon_energy_ev": [5.4, 5.9, 6.4, 6.9, 7.4, 7.9, 8.4, 8.9, 9.4], "epsilon_2": [0.002, 0.014, 0.047, 0.109, 0.236, 0.493, 0.746, 1.067, 1.421]}, "notes_on_the_results": {"remarks": ["HSE06's highest filled and lowest empty levels at Γ, which may be a defect's, lie 5.61, 4.83, 5.26, 5.39 eV apart in the cells. It puts the six levels on each side of the gap 1.10 eV further apart, on average, than r²SCAN does.", "Tauc's line is fitted to the cells' mean r²SCAN spectrum of independent electrons, raised by that much, where α is 30,000 to 200,000 cm⁻¹. α first reaches 10,000 cm⁻¹ at 6.55 eV and 100,000 cm⁻¹ at 7.90 eV.", "The cells' own indices are 1.600, 1.596, 1.609, 1.605, and those cells' mean density is 2.649 g/cm³."]}, "run_times": ["melt and quench on the learned potential PET-MAD-S 1.6 (with VASP's single points, to correct its pressure), 6 runs (97 to 100 atoms): 4,917 to 8,740 s each on 4 vCPUs (AMD EPYC, Intel Xeon).", "r²SCAN+rVV10 relaxation in VASP, 6 runs (97 to 100 atoms): 193 to 576 s each on 16 vCPUs (AMD EPYC, Intel Xeon).", "r²SCAN response to a field in VASP, 4 runs (97 to 100 atoms): 395 to 1,052 s each on 16 vCPUs (AMD EPYC, Intel Xeon).", "r²SCAN+rVV10 force constants in VASP, 4 runs (97 to 100 atoms): 338 to 658 s each on 16 vCPUs (AMD EPYC, Intel Xeon).", "r²SCAN+rVV10 elastic constants in VASP, 6 runs (97 to 100 atoms): 496 to 932 s each on 16 vCPUs (AMD EPYC, Intel Xeon).", "HSE06 levels in VASP, 4 runs (97 to 100 atoms): 110 to 151 s each on 16 vCPUs (AMD EPYC, Intel Xeon).", "r²SCAN optical spectrum in VASP, 4 runs (97 to 100 atoms): 347 to 833 s each on 16 vCPUs (AMD EPYC, Intel Xeon)."]}